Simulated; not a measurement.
{"formula": "Sr3Ag2Ga7", "space_group": "R-3m", "property": "relaxed structure and formation energy", "method": {"name": "r²SCAN", "program": "dft", "known_error": "On alloys and other crystals with few anions or none in our tests, it missed measured formation enthalpies by 0.05 eV per atom and volumes by 1.5% on average. Its competing phases and elements may have used any of our builds. Put on one zero, their energies agreed within 0.13 meV per atom in nine of ten, but about one magnetic run in fifty ended in another state."}, "notes": ["A learned potential took the relaxation's first steps, and DFT finished it. No distortion of lower symmetry was looked for, except any that an order of spins or orbitals brings, so the crystal may be unstable against one.", "The hull is built from a list of measured and predicted phases of these elements, in the same method. Most of those were relaxed by a learned potential and then loosely by DFT, which in a few left the potential's cell as it was.", "In our tests the cohesive energies of 22 transition metals missed by 0.4 eV per atom on average, and a compound carries its elements' errors in proportion.", "The states at the Fermi level are averaged over about 0.1 eV.", "A label such as Sr1 counts that element's sites, in the structure's order.", "The formation energy is relative to fcc Sr (ferromagnetic in r²SCAN, unlike the real metal; the moments lower that metal by about 8 meV per Sr atom), fcc Ag and α-Ga.", "Our list of phases has no other structure of this formula, so none was compared."], "structure": {"cell": {"a": 5.719, "c": 27.183}, "sites": [["Sr", "3a", 0, 0, 0], ["Sr", "6c", 0, 0, 0.1422], ["Ag", "6c", 0, 0, 0.3376], ["Ga", "3b", 0, 0, 0.5], ["Ga", "18h", 0.1609, 0.8391, 0.2518]], "relaxed_in": "r²SCAN", "before_relaxation": {"source": "a calculated one from the Alexandria database", "space_group": "R-3m", "cell": {"a": 5.769, "c": 27.601}, "sites": [["Sr", "3a", 0, 0, 0], ["Sr", "6c", 0, 0, 0.1417], ["Ag", "6c", 0, 0, 0.3372], ["Ga", "3b", 0, 0, 0.5], ["Ga", "18h", 0.1614, 0.8386, 0.2515]]}}, "values": {"formation_energy_eV_per_atom": -0.375, "energy_above_hull_meV_per_atom": 104, "cohesive_energy_eV_per_atom": 2.96, "band_gap_eV": 0.0, "states_at_fermi_level_per_eV_per_atom": 0.36, "unenhanced_sommerfeld_coefficient_mJ_per_K2_per_mol_of_atoms": 0.85, "density_g_per_cm3": 6.25, "volume_Å3_per_atom": 21.39, "magnetic_order": "none", "dimensions_of_bonding": 3, "is_polar": false, "nearest_neighbours_Å": {"Ag–Ga": 2.71, "Ga–Ga": 2.76, "Sr–Ag": 3.3, "Sr–Ga": 3.3}, "neighbours": {"Sr1": "6 Ag at 3.30 Å, 12 Ga at 3.62 Å and 2 Sr at 3.86 Å", "Sr2": "12 Ga (6 at 3.30, 3 at 3.37 and 3 at 3.38 Å) and 4 Sr (3 at 3.56 and 1 at 3.86 Å)", "Ag": "6 Ga (3 at 2.71 and 3 at 2.82 Å), 3 Sr at 3.30 Å and 3 Ag at 3.31 Å", "Ga1": "6 Ga at 2.88 Å and 6 Sr at 3.37 Å [icosahedron]", "Ga2": "2 Ag at 2.71 and 2.82 Å, 5 Ga (2 at 2.76, 1 at 2.88 and 2 at 2.96 Å) and 5 Sr (2 at 3.30, 1 at 3.38 and 2 at 3.62 Å) [icosahedron]"}, "lowest_mixture_of_other_formulas": [{"formula": "SrGa2", "space_group": "P6/mmm", "share_of_atoms": 0.5, "formation_energy_eV_per_atom": -0.602, "structure_is_from": "the Materials Project"}, {"formula": "SrAgGa3", "space_group": "I-4m2", "share_of_atoms": 0.417, "formation_energy_eV_per_atom": -0.428, "structure_is_by_analogy": true}, {"formula": "Ag", "share_of_atoms": 0.083}], "energy_above_that_mixture_meV_per_atom": 104}, "notes_on_the_results": {"notes": ["No moments survive from a start with parallel spins."]}, "run_times": {"relaxation_and_ground_state": ["The learned potential PET-MAD, first guess at the structure, which DFT may not use (12 atoms): 18 s on 4 vCPUs (AMD EPYC).", "r²SCAN single point, 4 runs (12 atoms): from 10 s (32 k-points, spin-polarised) to 20 s (392 k-points) on 4 vCPUs (AMD EPYC), summing to 60 s.", "r²SCAN relaxation, 2 runs (12 atoms): 10 s (196 k-points, 4 steps) and 12 s (392 k-points, 5 steps) on 16 vCPUs (AMD EPYC).", "r²SCAN single point with band energies (12 atoms, 196 k-points, bands at 98 k-points): 12 s on 16 vCPUs (AMD EPYC).", "Together these used 14 vCPU-minutes."]}}